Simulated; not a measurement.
{"formula": "Co3PtSe8", "space_group": "C2/m", "property": "orbital make-up of the electronic states", "method": {"name": "r²SCAN+rVV10, with Löwdin's projections of the states", "program": "our DFT code", "known_error": "In our tests on 61 crystals, our DFT code and VASP agreed within 0.05 eV on a centre and 1 point on a share nine times in ten, but another choice of orbitals often changes a share by 10 to 60% of itself, and typically moves a centre by 0.1 eV, or by 0.3 for an early metal's d and 0.7 for a metal's p."}, "notes": ["Our DFT code projects the states on free atoms' orbitals, made orthogonal by Löwdin's method, and our own script averages over energy, so counts and shares are approximate.", "A shell's centre is the mean energy of the middle 80% of its filled states, over all its element's atoms, and its marks are the means around their 10% and 90% points. Its count includes its share of the bonds, so a formally empty shell has one too.", "Energies are from the Fermi level, and states are counted down to −12 eV, or −17 for Se 4p. A shell may have gaps between its marks, so its centre is a mean and needn't be a level. Weight in a distant band can pull a mark far out, and the centre too.", "Densities of states are of both spins, and are converged to about 5%, except beside narrow peaks and in dips. Those at the Fermi level are averaged over about 0.1 eV, so beside a steep edge they take in its tail.", "The rest of the states lies in shells that aren't named, such as most elements' outer s, or in no orbital, as between the atoms. Most metals' empty p shells aren't projected on, so their neighbours' counts and shares take in part of that weight.", "These states are calculated without spin–orbit coupling, which would split Pt 5d and Se 4p."], "structure": {"cell": {"a": 10.081, "b": 7.115, "c": 7.927, "beta": 129.09}, "sites": [["Co", "2a", 0, 0, 0], ["Co", "4f", 0.25, 0.25, 0.5], ["Pt", "2b", 0, 0.5, 0], ["Se", "4i", 0.048, 0, 0.3361], ["Se", "4i", 0.4479, 0, 0.6493], ["Se", "8j", 0.2105, 0.2387, 0.1722]], "relaxed_in": "r²SCAN+rVV10", "starting_structure": "a calculated one from the Alexandria database"}, "values": {"filled_shells": {"Co 3d": {"electrons_per_atom": 7.7, "centre_eV": -1.59, "lower_mark_eV": -3.7, "upper_mark_eV": -0.5}, "Pt 5d": {"electrons_per_atom": 8.4, "centre_eV": -4.0, "lower_mark_eV": -5.9, "upper_mark_eV": -1.6}, "Se 4p": {"electrons_per_atom": 4.3, "centre_eV": -3.41, "lower_mark_eV": -6.0, "upper_mark_eV": -0.7}}, "states_at_the_fermi_level_per_eV_per_atom": 0.52, "mean_states_per_eV_per_atom_in_ranges_from_the_fermi_level": {"−1.5 to 0 eV": 1.21, "−0.3 to 0 eV": 0.71, "0 to 0.3 eV": 0.34, "0 to 1.5 eV": 0.28}, "shares_at_the_fermi_level_percent": {"Se 4p": 64, "Co 3d": 30, "Pt 5d": 2, "the rest": 4}, "states_at_the_fermi_level_per_eV_per_atom_of_its_element": {"Co 3d": 0.61, "Pt 5d": 0.14, "Se 4p": 0.5}}, "ground_state": {"method": "r²SCAN+rVV10", "program": "our DFT code", "energy_above_hull_meV_per_atom": 49, "magnetic_order": "none"}, "notes_on_the_results": {"notes": ["Within 1.5 eV of the Fermi level the density of states, per eV and atom and averaged over about 0.1 eV, is highest (1.96) at −0.95 eV. It stays above half of that from −1.38 to −0.48 eV. Within 1.5 eV of the Fermi level it is lowest (0.10) at +0.95 eV."]}, "run_times": {"this_property": ["Our DFT code, r²SCAN+rVV10 single point with density of states (12 atoms, 7×7×7 k-mesh, 13×13×13 k-mesh for the density of states): 51 s on 16 vCPUs (AMD EPYC)."]}}